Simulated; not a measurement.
{"formula": "Cs2GaSb2", "space_group": "Pnma", "property": "electric field gradients and quadrupole couplings", "method": {"name": "r²SCAN+rVV10", "program": "dft", "known_error": "In our tests on 74 crystals, 83 quadrupole couplings of various elements lay typically 10% from the measured ones, and within 25% four times in five, though small ones can be far off."}, "notes": ["The gradients are for atoms at rest. Vzz is the tensor's principal value of largest size. A coupling is the size of eQVzz/h, for the isotope's tabulated quadrupole moment Q (Stone, IAEA, INDC(NDS)-0833, 2021). A site's number counts its element's sites in the structure's order.", "Spin–orbit coupling is left out, which can move the gradients at and beside Sb. In our tests it moved some heavy elements' by next to nothing, and Bi's in Bi₂Se₃ by over half.", "The remaining notes are on the crystal's structure and ground state.", "Without spin–orbit coupling, a narrow gap in r²SCAN+rVV10 of a compound of Sb, Te, Hg or Tl can be too wide as well as too narrow."], "caution": "Some of these results are doubtful; see the notes after them.", "structure": {"cell": {"a": 18.035, "b": 11.115, "c": 8.343}, "sites": [["Cs", "8d", 0.1304, 0.0323, 0.1223], ["Cs", "8d", 0.138, 0.056, 0.6301], ["Ga", "4c", 0.4206, 0.25, 0.3607], ["Ga", "4c", 0.4219, 0.25, 0.8914], ["Sb", "4c", 0.0122, 0.25, 0.3723], ["Sb", "4c", 0.2804, 0.25, 0.3], ["Sb", "4c", 0.2815, 0.25, 0.952], ["Sb", "4c", 0.4961, 0.25, 0.6248]], "relaxed_in": "r²SCAN+rVV10", "starting_structure": "a measured one from the Crystallography Open Database"}, "values": {"sites": {"Cs1": {"Vzz_1e21_V_per_m2": -7.36, "asymmetry": 0.67, "isotope": "133Cs", "quadrupole_coupling_size_MHz": 0.61, "highest_NQR_line_MHz": 0.125}, "Cs2": {"Vzz_1e21_V_per_m2": -5.33, "asymmetry": 0.11, "isotope": "133Cs", "quadrupole_coupling_size_MHz": 0.442, "highest_NQR_line_MHz": 0.095}, "Ga1": {"Vzz_1e21_V_per_m2": 14.0, "asymmetry": 0.02, "isotope": "69Ga", "quadrupole_coupling_size_MHz": 58.1, "highest_NQR_line_MHz": 29.0}, "Ga2": {"Vzz_1e21_V_per_m2": 14.1, "asymmetry": 0.07, "isotope": "69Ga", "quadrupole_coupling_size_MHz": 58.5, "highest_NQR_line_MHz": 29.2}, "Sb1": {"Vzz_1e21_V_per_m2": 10.2, "asymmetry": 0.05, "Vzz_axis": "along c", "isotope": "121Sb", "quadrupole_coupling_size_MHz": 133, "highest_NQR_line_MHz": 40.0}, "Sb2": {"Vzz_1e21_V_per_m2": 33.4, "asymmetry": 0.7, "Vzz_axis": "at 68° to its shortest bond (to Ga)", "isotope": "121Sb", "quadrupole_coupling_size_MHz": 439, "highest_NQR_line_MHz": 122}, "Sb3": {"Vzz_1e21_V_per_m2": 33.5, "asymmetry": 0.67, "Vzz_axis": "at 67° to its shortest bond (to Ga)", "isotope": "121Sb", "quadrupole_coupling_size_MHz": 440, "highest_NQR_line_MHz": 123}, "Sb4": {"Vzz_1e21_V_per_m2": -18.6, "asymmetry": 1.0, "isotope": "121Sb", "quadrupole_coupling_size_MHz": 244, "highest_NQR_line_MHz": 64.5}}}, "ground_state": {"method": "r²SCAN+rVV10", "program": "dft", "energy_above_hull_meV_per_atom": 0, "magnetic_order": "none"}, "notes_on_the_results": {"notes": ["By Löwdin's projections, Sb2's p orbital along the axis of Vzz holds 0.93 electrons, and the two across it 1.29 each on average; Sb3's p orbital along the axis of Vzz holds 0.93 electrons, and the two across it 1.30 each on average; Sb4's p orbital along the axis of Vzz holds 1.36 electrons, and the two across it 1.11 each on average. These counts move charge from anions to cations, so they compare only between sites with like neighbours, and to about 0.03 electron. In our tests such counts followed large changes of a gradient, but not always those of about 10%.", "Where the asymmetry is near 1, Vzz's sign and axis say little."]}, "run_times": {"this_property": ["r²SCAN+rVV10 single point with electric field gradients (40 atoms, 24 k-points): 36 s on 16 vCPUs (AMD EPYC).", "r²SCAN+rVV10 single point (40 atoms, 24 k-points): 2.0 min on 16 vCPUs (Intel Xeon).", "Together these used 42 vCPU-minutes."]}}